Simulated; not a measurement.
{"formula": "Sc6Rh5Zn", "space_group": "Immm", "property": "optical response and colour of a metal", "method": {"name": "r²SCAN", "program": "dft", "known_error": "In our tests on 21 metals, its reflectance near 633 nm missed the measured one by 4 percentage points in the median, but by 19 to 28 in copper, TiN and AuAl₂, and in an earlier test by 38 in VN."}, "notes": ["The spectrum is that of independent particles, without local fields or spin–orbit coupling. The free electrons' damping isn't calculated, but taken as 0.1 eV. The transitions between bands are smeared by 0.1 eV, and their lifetimes, which would smooth peaks and dips, are left out.", "A reflectance is a flat surface's at normal incidence, and the colour is that of its mirror reflection in daylight. They and ε are means over polarisations. The film is free-standing and has that mean ε, and the sunlight is AM1.5G. The sphere is far smaller than the wavelength, and a value for a range is a mean over photon energy. The dip is the lowest clear local minimum from 390 to 750 nm, and its place is only rough.", "The lowest plasmon is taken as the first energy at which ε₁ rises through zero with an ε₂ under 2, or under 5 if that zero is sharp. The strongest peak of energy loss can lie far higher. Over 8 eV ε₁ often grazes zero, so the plasmon can be many eV wide, and another zero could have counted. Its energy hasn't been tested against measurement."], "values": {"unscreened_plasma_energy_of_free_electrons_eV": 3.91, "least_unscreened_plasma_energy_over_polarisations_eV": 3.53, "polarisation_of_plasmon_and_onset": "along a", "lowest_plasmon_eV": 11.7, "interband_onset_eV": null, "reflectance_percent": {"450 nm": 31, "550 nm": 42, "633 nm": 54, "650 nm": 57}, "permittivity_at_633_nm": {"ε1": -4.8, "ε2": 8.9}, "dip_in_reflectance": {"wavelength_nm": 480, "reflectance_percent": 30}, "interband_ε2": {"0.5 eV": 132, "0.75 eV": 64, "1 eV": 33, "1.25 eV": 21, "1.5 eV": 15, "2 eV": 8.5, "3 eV": 7.8, "5 eV": 12}, "plasmonic_quality_−ε1/ε2_at_633_nm": 0.53, "colour_CIELAB": {"L*": 71, "a*": 8, "b*": 15, "C*": 17}, "sunlight_absorbed_by_an_opaque_piece_percent": 40, "daylight_through_a_10_nm_film_percent": 48, "width_of_hyperbolic_range_eV": 0.0, "absorption_of_a_small_sphere_in_water_um2_per_um3": {"400 to 700 nm": 23, "700 to 1350 nm": 5.6}, "mean_interband_ε2_from_800_to_2500_nm": 45}, "structure": {"cell": {"a": 4.569, "b": 6.431, "c": 13.755}, "sites": [["Sc", "4g", 0, 0.2447, 0], ["Sc", "8l", 0, 0.252, 0.3312], ["Rh", "2b", 0, 0.5, 0.5], ["Rh", "4i", 0, 0, 0.1664], ["Rh", "4j", 0.5, 0, 0.3342], ["Zn", "2c", 0.5, 0.5, 0]], "relaxed_in": "r²SCAN", "starting_structure": "a calculated one from the Alexandria database"}, "ground_state": {"method": "r²SCAN", "program": "dft", "energy_above_hull_meV_per_atom": 24, "magnetic_order": "none"}, "notes_on_the_results": {"notes": ["The free electrons' plasma energy is 3.91 eV (4.1 along a, 3.5 along b and 4.1 along c). The plasmon is given for light polarised along a, where the crystal conducts best. That polarisation's ε₁ first rises through zero at 2.36 eV, but with an ε₂ of 7.1 that is too damped to count as a plasmon. The lowest zero that is sharp, or has little loss, is the plasmon at 11.70 eV.", "Up to 8 eV, the mean ε₂ of the transitions between bands has a local peak of 19 at 4.4 eV. For light polarised along a, the ε₂ of the transitions between bands is already over 1 at 0.3 eV, the lowest energy that is looked at, so no onset is given. A clear window, in which it stays under 1 just above the plasmon, is looked for only where the plasmon lies under 5 eV.", "At 633 nm, depending on the polarisation, it reflects 55% along a, 53% along b and 56% along c, a contrast of 3 points.", "Between 0.5 and 5 eV, a small sphere of it in water absorbs with its most prominent peak at 2.31 eV, where its cross-section for each volume is 29 μm² per μm³ and ε is −1.4 + 7.4i for the polarisation that absorbs most. By 5 eV that cross-section has risen further, to 45. The sphere's plasmon needs ε₁ near −3.5 and a small ε₂.", "From 2.33 eV to 2.42 eV, ε₁ is negative for one polarisation and positive for another. But to count as hyperbolic it has to be larger in size than ε₂ in both, and no such range is 0.05 eV wide. Within that stretch it comes nearest at 2.38 eV, where ε is 0.25 + 7.0i along a, 0.74 + 7.0i along b and −0.65 + 6.8i along c."]}, "run_times": {"this_property": ["r²SCAN single point with independent-particle optics (12 atoms, 320 k-points, 160-point k-mesh for the optics, 199 bands, k·p interpolation between the k-points): 2.8 min on 4 vCPUs (AMD EPYC)."]}}